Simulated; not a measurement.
{"formula": "Y4NiMn3O12", "space_group": "P-1", "property": "effective masses", "method": {"name": "r²SCAN+U without spin–orbit coupling or phonons, as the bare bands' conductivity masses, averaged over each edge's carriers at 300 K", "program": "The DFT code and BoltzTraP2 26.3.1", "known_error": "We have no test on magnets, whose masses depend strongly on the functional and the U."}, "notes": ["A carrier's mass is the harmonic mean over directions.", "The distance to the next band is the least at one k-point, among the states within 0.1 eV of the edge.", "A density-of-states mass is that of one band with both spins which would hold as many carriers.", "The moments are held in their order, which a real crystal may have lost at 300 K. Another order, even of nearly the same energy, can halve or double a heavy mass.", "These masses can depend strongly on the U, and with the same U two codes differed by a quarter in one of our tests. Real carriers in such a crystal may hop as small polarons, which are left out.", "Coordinates of k are in the reciprocal axes of the conventional cell.", "The remaining notes are on the crystal's structure and ground state.", "In our tests on oxides, the gap in r²SCAN with a U missed measured ones by 0.5 eV on average, and was about as often too wide as too narrow.", "r²SCAN+U can choose the wrong magnetic order, or give one to a crystal that really has none."], "caution": "Some of these results are doubtful; see the notes after them.", "structure": {"cell": {"a": 5.24, "b": 5.618, "c": 7.535, "alpha": 89.95, "beta": 90.64, "gamma": 90.61}, "sites": [["Y", "2i", 0.0197, 0.4227, 0.2454], ["Y", "2i", 0.4815, 0.9285, 0.2486], ["Ni", "1a", 0, 0, 0], ["Mn", "1b", 0, 0, 0.5], ["Mn", "1e", 0.5, 0.5, 0], ["Mn", "1h", 0.5, 0.5, 0.5], ["O", "2i", 0.1069, 0.966, 0.7441], ["O", "2i", 0.2038, 0.6857, 0.0519], ["O", "2i", 0.2059, 0.6799, 0.4424], ["O", "2i", 0.3037, 0.1874, 0.4464], ["O", "2i", 0.3188, 0.2084, 0.0573], ["O", "2i", 0.3882, 0.4617, 0.7591]], "relaxed_in": "r²SCAN+U (U = 2.4 eV on Ni and 1.7 eV on Mn)", "starting_structure": "a calculated one from the Materials Project"}, "values": {"electron_mass_mₑ": 1.2, "electron_masses_by_direction_mₑ": {"at 19° from the normal to the ac plane": 1.1, "at 3° from c": 1.2, "at 19° from a": 1.4}, "electron_density_of_states_mass_mₑ": 1.2, "effective_density_of_conduction_states_at_300_K_per_cm3": 3.4e+19, "conduction_bottom_at": "near k = (0.33, −0.33, 0.02)", "distance_to_the_next_conduction_band_of_its_spin_eV": 0.4, "distance_to_the_conduction_bottom_of_the_other_spin_eV": 1.28, "hole_mass_mₑ": 1.2, "hole_masses_by_direction_mₑ": {"at 5° from [1−10]": 0.62, "at 11° from the normal to the ab plane": 1.8, "at 12° from [110]": 3.4}, "hole_density_of_states_mass_mₑ": 1.5, "effective_density_of_valence_states_at_300_K_per_cm3": 4.8e+19, "valence_top_at": "near k = (−0.36, 0.14, 0.45)", "distance_to_the_next_valence_band_of_its_spin_eV": 0.09, "distance_to_the_valence_top_of_the_other_spin_eV": 1.78}, "ground_state": {"method": "r²SCAN+U", "program": "dft", "energy_above_hull_meV_per_atom": 8, "magnetic_order": "ferromagnetic"}, "notes_on_the_results": {"notes": ["HSE06 puts the conduction bottom at zone-boundary point k = (0.5, −0.5, 0), so the electrons' masses may differ from these.", "The gap of these bands, 0.46 eV, is well under HSE06's, 1.66, but HSE06 can overstate the gaps of such compounds, so either may be the nearer.", "The real crystal may be a metal, without these band edges."]}, "run_times": {"this_property": ["r²SCAN+U single point with band energies, 6 runs (20 atoms, 192 k-points, spin-polarised): from 24 s (bands at 2 k-points) to 70 s (bands at 275 k-points) on 16 vCPUs, summing to 5.0 min.", "BoltzTraP2, band interpolation and Boltzmann transport (20 atoms, 4 bands, 615 irreducible k-points): 7 s on 4 vCPUs (AMD EPYC).", "Together these used 80 vCPU-minutes."]}}